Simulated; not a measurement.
{"formula": "Ti4WCo3", "space_group": "P4/mmm", "property": "relaxed structure and formation energy", "method": {"name": "r²SCAN", "program": "dft", "known_error": "On magnetic metals in our tests, it missed measured formation enthalpies by 0.08 eV per atom and volumes by 2% on average. Its competing phases and elements may have used any of our builds. Put on one zero, their energies agreed within 0.13 meV per atom in nine of ten, but about one magnetic run in fifty ended in another state."}, "notes": ["A learned potential took the relaxation's first steps, and DFT finished it. No distortion of lower symmetry was looked for, except any that an order of spins or orbitals brings, so the crystal may be unstable against one.", "The values with spin–orbit coupling rest on a further run, with no atom moved and the spins started along c. All the others leave it out.", "The hull is built from a list of measured and predicted phases of these elements, in the same method. Most of those were relaxed by a learned potential and then loosely by DFT, which in a few left the potential's cell as it was.", "In our tests the cohesive energies of 22 transition metals missed by 0.4 eV per atom on average, and a compound carries its elements' errors in proportion.", "The states at the Fermi level are averaged over about 0.1 eV.", "A label such as Ti1 counts that element's sites, in the structure's order.", "The formation energy is relative to ω-Ti (lower in r²SCAN than its usual form), bcc W and ferromagnetic fcc Co (lower in r²SCAN than its usual form).", "Our list of phases has no other structure of this formula, so none was compared.", "r²SCAN puts the magnetic metals Cr, Fe and Co too low in energy beside many of their compounds, so one that has been made can seem unstable, most of all where that element is among its competing phases. In our tests, the formation energies of CoSb, Co₂P, Zr₂Co, HfCo₂, FeGe, FeSi and Cr₃Si lay about 0.1 to 0.2 eV per atom above measured ones, but those of Pt's alloys with Cr or Fe (CrPt₃, FePt, FePt₃ and Fe₃Pt) lay about as far below.", "r²SCAN can give a metal moments that are too large, or that the real one lacks, and can choose the wrong order."], "structure": {"cell": {"a": 3.031, "c": 12.234}, "sites": [["Ti", "2g", 0, 0, 0.134], ["Ti", "2g", 0, 0, 0.3785], ["W", "1c", 0.5, 0.5, 0], ["Co", "1d", 0.5, 0.5, 0.5], ["Co", "2h", 0.5, 0.5, 0.2598]], "relaxed_in": "r²SCAN", "before_relaxation": {"source": "a calculated one from the Alexandria database", "space_group": "P4/mmm", "cell": {"a": 3.056, "c": 11.906}, "sites": [["Ti", "2g", 0, 0, 0.1342], ["Ti", "2g", 0, 0, 0.3792], ["W", "1c", 0.5, 0.5, 0], ["Co", "1d", 0.5, 0.5, 0.5], ["Co", "2h", 0.5, 0.5, 0.264]]}}, "values": {"formation_energy_eV_per_atom": -0.272, "energy_above_hull_meV_per_atom": 48, "cohesive_energy_eV_per_atom": 5.38, "band_gap_eV": 0.0, "states_at_fermi_level_per_eV_per_atom": 0.62, "unenhanced_sommerfeld_coefficient_mJ_per_K2_per_mol_of_atoms": 1.46, "density_g_per_cm3": 8.16, "volume_Å3_per_atom": 14.05, "magnetic_order": "ferromagnetic", "kind_of_order_is_decided_in_this_method": true, "net_moment_μB_per_formula_unit": 2.15, "formation_energy_with_spin_orbit_eV_per_atom": -0.27, "band_gap_with_spin_orbit_eV": 0.0, "states_at_fermi_level_with_spin_orbit_per_eV_per_atom": 0.65, "dimensions_of_bonding": 3, "is_polar": false, "nearest_neighbours_Å": {"Ti–Co": 2.59, "Ti–W": 2.7}, "neighbours": {"Ti1": "4 Co at 2.64 Å, 4 W at 2.70 Å and 6 Ti (1 at 2.99, 4 at 3.03 and 1 at 3.28 Å)", "Ti2": "8 Co (4 at 2.59 and 4 at 2.61 Å) and 6 Ti (1 at 2.97, 1 at 2.99 and 4 at 3.03 Å)", "W": "8 Ti at 2.70 Å, 4 W at 3.03 Å and 2 Co at 3.18 Å", "Co1": "8 Ti at 2.61 Å and 6 Co (2 at 2.94 and 4 at 3.03 Å)", "Co2": "8 Ti (4 at 2.59 and 4 at 2.64 Å), 5 Co (1 at 2.94 and 4 at 3.03 Å) and 1 W at 3.18 Å"}, "lowest_mixture_of_other_formulas": [{"formula": "TiCo", "space_group": "Pm-3m", "share_of_atoms": 0.75, "formation_energy_eV_per_atom": -0.408, "structure_is_from": "the Materials Project"}, {"formula": "TiW4", "space_group": "R-3m", "share_of_atoms": 0.156, "formation_energy_eV_per_atom": -0.085, "structure_is_from": "our own calculations"}, {"formula": "Ti", "share_of_atoms": 0.094}], "energy_above_that_mixture_meV_per_atom": 48}, "run_times": {"relaxation_and_ground_state": ["The learned potential PET-OMat, first guess at the structure, which DFT may not use (8 atoms): 8 s on 4 vCPUs (AMD EPYC).", "r²SCAN single point, 2 runs (8 atoms, spin-polarised): 19 s (98 k-points) and 52 s (392 k-points, light settings) on 4 vCPUs (AMD EPYC).", "r²SCAN relaxation, 5 runs (spin-polarised): from 12 s (8 atoms, 324 k-points, 6 steps) to 41 s (16 atoms, 392 k-points, 4 steps) on 16 vCPUs (AMD EPYC), summing to 2.1 min.", "r²SCAN single point, 13 runs: from 7 s (8 atoms, 392 k-points, light settings) to 33 s (16 atoms, 196 k-points, spin-polarised, light settings) on 4 vCPUs (AMD EPYC), summing to 4.8 min.", "r²SCAN single point, 7 runs (spin-polarised): from 15 s (16 atoms, 200 k-points, light settings) to 30 s (16 atoms, 392 k-points) on 16 vCPUs (AMD EPYC), summing to 2.5 min.", "r²SCAN single point with band energies (8 atoms, 784 k-points, bands at 196 k-points, spin-polarised): 17 s on 16 vCPUs (AMD EPYC).", "r²SCAN single point with density of states (8 atoms, 200 k-points, 1,600-point k-mesh for the density of states, spin-polarised): 11 s on 16 vCPUs (AMD EPYC).", "r²SCAN+SOC single point with density of states (8 atoms, 200 k-points, 1,600-point k-mesh for the density of states): 32 s on 16 vCPUs (AMD EPYC).", "Together these used 1.9 vCPU-hours."]}}